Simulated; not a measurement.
{"formula": "La2AuZn2", "space_group": "C2/m", "property": "electric field gradients and quadrupole couplings", "method": {"name": "r²SCAN", "program": "dft", "known_error": "These runs use's own PAW data, which differ from the ground state's."}, "notes": ["The gradients are for atoms at rest. Vzz is the tensor's principal value of largest size. A coupling is the size of eQVzz/h, for the isotope's tabulated quadrupole moment Q (Stone, IAEA, INDC(NDS)-0833, 2021). A site's number counts its element's sites in the structure's order.", "Spin–orbit coupling is left out, which can move the gradients at and beside Au. In our tests it moved some heavy elements' by next to nothing, and Bi's in Bi₂Se₃ by over half."], "caution": "Some of these results are doubtful; see the notes after them.", "structure": {"cell": {"a": 10.517, "b": 4.68, "c": 11.183, "beta": 115.64}, "sites": [["La", "4i", 0.033, 0, 0.3431], ["La", "4i", 0.2035, 0, 0.1125], ["Au", "4i", 0.265, 0, 0.6631], ["Zn", "4i", 0.3645, 0, 0.4351], ["Zn", "4i", 0.4952, 0, 0.11]], "relaxed_in": "r²SCAN", "starting_structure": "a calculated one from the Alexandria database"}, "values": {"sites": {"La1": {"Vzz_1e21_V_per_m2": 3.58, "asymmetry": 0.74, "isotope": "139La", "quadrupole_coupling_size_MHz": 17.8, "highest_NQR_line_MHz": 3.6}, "La2": {"Vzz_1e21_V_per_m2": 10.5, "asymmetry": 0.01, "isotope": "139La", "quadrupole_coupling_size_MHz": 52.4, "highest_NQR_line_MHz": 11.2}, "Au": {"Vzz_1e21_V_per_m2": 32.6, "asymmetry": 0.39, "Vzz_axis": "at 80° to its shortest bond (to Zn)", "isotope": "197Au", "quadrupole_coupling_size_MHz": 431, "highest_NQR_line_MHz": 221}, "Zn1": {"Vzz_1e21_V_per_m2": 6.29, "asymmetry": 0.07, "isotope": "67Zn", "quadrupole_coupling_size_MHz": 18.5, "highest_NQR_line_MHz": 5.56}, "Zn2": {"Vzz_1e21_V_per_m2": 4.39, "asymmetry": 0.84, "isotope": "67Zn", "quadrupole_coupling_size_MHz": 12.9, "highest_NQR_line_MHz": 3.52}}}, "ground_state": {"method": "r²SCAN", "program": "dft", "energy_above_hull_meV_per_atom": 58, "magnetic_order": "none"}, "notes_on_the_results": {"notes": ["By Löwdin's projections in the DFT code, Au's d orbitals hold 9.61 electrons, and dxy + dx²−y² − (dxz + dyz)/2 − dz² is 0.00, with z along the axis of Vzz. These counts move charge from anions to cations, so they compare only between sites with like neighbours, and to about 0.03 electron. A positive imbalance makes Vzz more positive, but uneven p orbitals, which aren't counted, often outweigh it.", "The gradient at Au is less sure than the known error says. Those of linear gold(I) were 11 to 38% too small, and those of square-planar gold(III) up to 1.9 mm/s off, most of all where the measured one is near zero.", "At La1, La2, Zn1 and Zn2, a coarser mesh of k-points may change the gradient by up to a quarter, or by 0.04 × 10²¹ V/m² where it is small.", "Where the asymmetry is near 1, Vzz's sign and axis say little."]}, "run_times": {"this_property": ["r²SCAN single point with electric field gradients (10 atoms, 1,728 k-points): 63 s on 16 vCPUs (Intel Xeon).", "r²SCAN single point with electric field gradients on a coarser k-mesh as a check (10 atoms, 864 k-points): 3.4 min on 4 vCPUs (Intel Xeon).", "r²SCAN single point (10 atoms, 450 k-points): 23 s on 16 vCPUs (AMD EPYC).", "Together these used 37 vCPU-minutes."]}}